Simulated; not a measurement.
{"formula": "BiIrSe", "space_group": "P2_13", "property": "dielectric response", "method": {"name": "r²SCAN perturbation theory, at 0 K", "program": "dft", "known_error": "In our tests of r²SCAN on salts of Pb or Bi, without spin–orbit coupling, the static permittivity was typically 17% from the measured one and up to 68% (12 crystals), and the electronic permittivity was typically 26% too low where it was over 10 (6 crystals)."}, "notes": ["The indices and the reflectance, at normal incidence, hold well below the gap and above the vibrations, and the polarisability is by Clausius and Mossotti's relation.", "Tensors have x along a and y in the plane of a and b, and a Born tensor is that of the atom at its site's listed position, with a row for each direction of the field.", "The listed frequencies are harmonic, at Γ and transverse, with each degenerate set given once. Stability away from Γ wasn't calculated.", "The static permittivity is for a cell that keeps its shape, so it leaves out any part from a piezoelectric strain.", "The remaining notes are on the crystal's structure and ground state.", "Without spin–orbit coupling, the gap in r²SCAN of a compound of Pb, Bi or Po can be far wider than the real one, as it is in PbTe and Bi₂Te₃.", "With spin–orbit coupling a gap in r²SCAN is usually too narrow, so it needn't be nearer the real one than the gap without."], "caution": "Some of these results are doubtful; see the notes after them.", "structure": {"cell": {"a": 6.345}, "sites": [["Bi", "4a", 0.3703, 0.3703, 0.3703], ["Ir", "4a", 0.0132, 0.0132, 0.0132], ["Se", "4a", 0.6208, 0.6208, 0.6208]], "relaxed_in": "r²SCAN", "starting_structure": "a calculated one from the Materials Project"}, "values": {"static_permittivity": 27.5, "electronic_permittivity": 20.9, "ionic_permittivity": 6.55, "refractive_index": 4.57, "principal_refractive_indices": [4.574, 4.574, 4.574], "birefringence": 0.0, "reflectance_below_the_gap": 0.411, "electronic_polarisability_Å3_per_formula_unit": 13.2, "static_permittivity_tensor": [[27.5, 0, 0], [0, 27.5, 0], [0, 0, 27.5]], "electronic_permittivity_tensor": [[20.9, 0, 0], [0, 20.9, 0], [0, 0, 20.9]], "born_charges_e": [{"site": "Bi", "mean": 3.89, "tensor": [[3.89, 0.09, 0.32], [0.32, 3.89, 0.09], [0.09, 0.32, 3.89]]}, {"site": "Ir", "mean": -4.15, "tensor": [[-4.15, -1.15, -0.73], [-0.73, -4.15, -1.15], [-1.15, -0.73, -4.15]]}, {"site": "Se", "mean": 0.26, "tensor": [[0.26, 0.68, 0.02], [0.02, 0.26, 0.68], [0.68, 0.02, 0.26]]}], "infrared_active_frequencies_cm-1": [85, 118, 137, 156, 168, 198, 206, 213], "permittivity_that_each_adds": [1.53, 0.18, 1.4, 2.37, 0.37, 0.02, 0.55, 0.14], "other_optical_frequencies_cm-1": [82, 94, 132, 151, 196, 196], "highest_polar_longitudinal_frequency_cm-1": 215}, "ground_state": {"method": "r²SCAN", "program": "dft", "energy_above_hull_meV_per_atom": 0, "magnetic_order": "none"}, "notes_on_the_results": {"notes": ["The k-mesh may be coarse for the vibrations. It wasn't refined further, since a small error in their forces would change the static permittivity by under 4%.", "The least direct gap is only 1.24 eV in r²SCAN, whose gaps are usually too narrow, and spin–orbit coupling is left out, so the electronic permittivity and the figures that follow from it may be far off.", "Of the 6.55 that the ions add to the mean permittivity, 2.37 comes from the vibration at 156 cm⁻¹ (kinetic energy 47% Bi, 36% Ir and 17% Se), 1.53 from that at 85 cm⁻¹ (52% Bi, 35% Ir and 12% Se) and 1.40 from that at 137 cm⁻¹ (90% Ir). The polar vibrations' mean frequency, weighted by what each adds and taken over inverse squares, is 124 cm⁻¹.", "The lowest optical vibration's kinetic energy is 73% Bi and 17% Ir, and the highest one's 79% Se and 11% Ir."]}, "run_times": {"this_property": ["r²SCAN DFPT Γ-point phonons, permittivity and Born charges with their ground state (12 atoms, 5×5×5 k-mesh, 5×5×5 k-mesh for the density and further k-points of its own for the field's response): 78 s on 16 vCPUs (AMD EPYC)."]}}